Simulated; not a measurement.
{"formula": "Ca3SnI2", "space_group": "Immm", "property": "spin–orbit splittings at the band edges", "method": {"name": "r²SCAN with spin–orbit coupling", "program": "dft", "known_error": "In our tests on 11 semiconductors with no atom heavier than tellurium, r²SCAN's split-off energies were typically 5% under the measured ones (in Carrier and Wei, arXiv:cond-mat/0403409), while its gaps are usually too narrow, and its spin splittings have had only one test against measurement (Sakano et al., arXiv:1205.3005)."}, "notes": ["The bands, and so the gap, were made self-consistent with spin–orbit coupling, with no atom moved.", "The crystal has an inversion, which with time reversal keeps every level twofold, so no band's spins are split.", "Coordinates of k are in the reciprocal axes of the conventional cell."], "caution": "The crystal's structure or ground state is in some doubt; see the notes after the results.", "structure": {"cell": {"a": 4.659, "b": 6.265, "c": 14.235}, "sites": [["Ca", "2a", 0, 0, 0], ["Ca", "4i", 0, 0, 0.3621], ["Sn", "2d", 0.5, 0, 0.5], ["I", "4j", 0.5, 0, 0.1815]], "relaxed_in": "r²SCAN+rVV10", "starting_structure": "a guess, made by putting other elements into a known structure and scaling its cell"}, "values": {"r²SCAN_gap_without_the_coupling_eV": 0.29, "r²SCAN_gap_with_the_coupling_eV": 0.26, "valence_top_at": "Γ", "conduction_bottom_at": "zone-boundary point k = (0, 0, 1)", "valence_spin_splitting_meV": 0, "valence_spin_splitting_coefficient_α_eV_Å": 0, "conduction_spin_splitting_meV": 0, "conduction_spin_splitting_coefficient_α_eV_Å": 0}, "ground_state": {"method": "r²SCAN+rVV10", "program": "dft", "energy_above_hull_meV_per_atom": 66, "magnetic_order": "none"}, "notes_on_the_results": {"notes": ["Without the coupling, neither edge is a threefold level that lies clear of the other bands, so no split-off energy is given.", "The remaining notes are on the crystal's structure and ground state.", "In r²SCAN+rVV10, a gap as narrow as this crystal's is often half the real one, or less."]}, "run_times": {"this_property": ["r²SCAN single point, 2 runs (6 atoms): 9 s (48 k-points) and 15 s (200 k-points) on 4 vCPUs (Intel Xeon).", "r²SCAN single point with band energies, 2 runs (6 atoms, 135 k-points): 7 s (bands at 8 k-points) and 25 s (bands at 116 k-points) on 4 vCPUs (Intel Xeon).", "r²SCAN+SOC single point with band energies (6 atoms, 72 k-points, with a search for the band edges over many further k-points): 17 s on 16 vCPUs (Intel Xeon).", "Together these used 8.3 vCPU-minutes."]}}